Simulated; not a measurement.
{"formula": "CaCrO(AsO4)", "space_group": "P2_12_12_1", "property": "relaxed structure and formation energy", "method": {"name": "r²SCAN+U (U = 1 eV on Cr)", "program": "dft", "known_error": "On oxides and halides with a U in our tests, it missed measured formation enthalpies by 0.03 eV per atom and volumes by 1% on average. Its competing phases and elements may have used any of our builds. Put on one zero, their energies agreed within 0.13 meV per atom in nine of ten, but about one magnetic run in fifty ended in another state."}, "notes": ["The hull is built from a list of measured and predicted phases of these elements, in the same method. Most of those were relaxed by a learned potential and then loosely by DFT, which in a few left the potential's cell as it was.", "The energies of the metals with a U, and of O₂, F₂ and Cl₂, each have a shift that is fitted to measured formation enthalpies.", "A label such as O1 counts that element's sites, in the structure's order.", "The formation energy is relative to fcc Ca, Cr's fitted energy, black As (not its usual form) and O₂'s fitted energy.", "Its gap is called direct or indirect in the zone of the magnetic cell, which is twice as large as the crystal's primitive cell and folds its bands.", "In our tests on oxides, the gap in r²SCAN with a U missed measured ones by 0.5 eV on average, and was about as often too wide as too narrow.", "r²SCAN+U can choose the wrong magnetic order, or give one to a crystal that really has none."], "caution": "Some of these results are doubtful; see the notes after them.", "values": {"formation_energy_eV_per_atom": -2.304, "energy_above_hull_meV_per_atom": 68, "band_gap_eV": 2.09, "gap_is_direct": true, "least_direct_gap_eV": 2.09, "density_g_per_cm3": 4.28, "volume_Å3_per_atom": 11.97, "magnetic_order": "antiferromagnetic", "kind_of_order_is_decided_in_this_method": true, "net_moment_μB_per_formula_unit": 0.0, "dimensions_of_bonding": 3, "is_polar": false, "nearest_neighbours_Å": {"As–O": 1.68, "Cr–O": 1.93, "Ca–O": 2.26}, "neighbours": {"Ca": "8 O at 2.26 to 3.02 Å [1 more O at 3.44 Å]", "Cr": "6 O at 1.93 to 2.05 Å [CrO₆ octahedron, angles 82 to 101°]", "As": "4 O (1 at 1.68, 2 at 1.70 and 1 at 1.71 Å) [AsO₄ tetrahedron, angles 103 to 116°]", "O1": "2 Cr at 1.93 Å (100° apart) and 2 Ca at 2.26 and 3.02 Å", "O2": "1 As at 1.71 Å and 2 Cr at 1.98 and 2.01 Å", "O3": "1 As at 1.68 Å and 2 Ca at 2.35 and 2.48 Å", "O4 and O5": "1 As at 1.70 Å, 1 Cr at 2.05 Å (As–O–Cr 115 to 117°) and 2 Ca at 2.48 to 2.73 Å"}, "shortest_distances_of_other_pairs_Å": {"Cr–Cr": 2.95, "Ca–As": 3.17, "Ca–Cr": 3.31, "Ca–Ca": 3.98}, "lowest_mixture_of_other_formulas": [{"formula": "Ca2As2O7", "space_group": "P-1", "share_of_atoms": 0.688, "formation_energy_eV_per_atom": -2.371, "structure_is_by_analogy": true}, {"formula": "Cr2O3", "space_group": "R-3c", "share_of_atoms": 0.312, "formation_energy_eV_per_atom": -2.375, "structure_is_from": "the Materials Project"}], "energy_above_that_mixture_meV_per_atom": 68}, "structure": {"cell": {"a": 5.898, "b": 7.33, "c": 8.861}, "sites": [["Ca", "4a", 0.0201, 0.2214, 0.164], ["Cr", "4a", 0.2473, 0.2543, 0.5039], ["As", "4a", 0.0151, 0.5723, 0.7174], ["O", "4a", 0.0032, 0.1241, 0.4058], ["O", "4a", 0.0066, 0.8833, 0.8956], ["O", "4a", 0.0752, 0.7384, 0.5936], ["O", "4a", 0.2387, 0.0946, 0.6943], ["O", "4a", 0.2473, 0.5594, 0.8307]], "relaxed_in": "r²SCAN+U (U = 1 eV on Cr)", "before_relaxation": {"source": "a calculated one from the Materials Project", "space_group": "P2_12_12_1", "cell": {"a": 5.992, "b": 7.561, "c": 8.918}, "sites": [["Ca", "4a", 0.0272, 0.1488, 0.17], ["Cr", "4a", 0.2449, 0.256, 0.5044], ["As", "4a", 0.0192, 0.6073, 0.6912], ["O", "4a", 0.0023, 0.1238, 0.4164], ["O", "4a", 0.0081, 0.9205, 0.9268], ["O", "4a", 0.085, 0.772, 0.5698], ["O", "4a", 0.2318, 0.1337, 0.7157], ["O", "4a", 0.2481, 0.5949, 0.809]]}}, "notes_on_the_results": {"notes": ["DFT reaches this structure both by itself and after a learned potential has taken the relaxation's first steps. No distortion of lower symmetry was looked for, except any that an order of spins or orbitals brings, so the crystal may be unstable against one.", "The crystal's relaxation moved far from the starting structure.", "Through its 8 O, Ca shares faces with 2 Ca, edges with 2 Cr and 1 As, and corners with 2 Ca, 4 Cr and 4 As. Through its 6 O, Cr shares edges with 2 Ca and 2 Cr, and corners with 4 Ca and 4 As. Through its 4 O, As shares an edge with 1 Ca, and corners with 4 Ca and 4 Cr.", "No other structure of this formula was found to lie lower.", "In its magnetic order, a distortion shifts atoms by up to 0.02 Å, which is averaged out in the structure that is given.", "Occupations of the d shells' natural orbitals, out of 1 for each spin, with U = 1 eV on Cr: Cr, majority 0.98 × 3, 0.34, 0.24 and minority 0.27, 0.19, 0.12, 0.11, 0.07."]}, "run_times": {"relaxation_and_ground_state": ["The learned potential PET-OMat, first guess at the structure, which DFT may not use (32 atoms): 18 s on 4 vCPUs (AMD EPYC).", "r²SCAN+U single point, 6 runs (32 atoms): from 18 s (24 k-points, light settings) to 38 s (32 k-points, spin-polarised, light settings) on 4 vCPUs (AMD EPYC), summing to 3.1 min.", "r²SCAN+U single point, 21 runs (spin-polarised): from 10 s (32 atoms, 24 k-points, light settings) to 2.8 min (64 atoms, 64 k-points) on 16 vCPUs, summing to 14 min.", "r²SCAN+U relaxation, 4 runs (spin-polarised): from 26 s (32 atoms, 16 k-points, 7 steps) to 2.2 min (32 atoms, 128 k-points, 5 steps) on 16 vCPUs, summing to 5.2 min.", "r²SCAN+U single point with band energies, 2 runs (64 atoms, 64 k-points, spin-polarised): 70 s (bands at 6 k-points) and 3.5 min (bands at 59 k-points) on 16 vCPUs (AMD EPYC).", "Together these used 6.6 vCPU-hours."]}}